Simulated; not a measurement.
{"formula": "Pd2AgAu", "space_group": "Imma", "property": "Mössbauer parameters", "of": {"nucleus": "197Au"}, "method": {"name": "r²SCAN", "program": "dft", "known_error": "Those of linear gold(I) were 11 to 38% too small, and those of square-planar gold(III) up to 1.9 mm/s off, most of all where the measured one is near zero."}, "notes": ["Spin–orbit coupling is left out, which can move the gradients at and beside Au. In our tests it moved some heavy elements' by next to nothing, and Bi's in Bi₂Se₃ by over half."], "caution": "The crystal's structure or ground state is in some doubt; see the notes after the results.", "structure": {"cell": {"a": 5.639, "b": 8.059, "c": 5.655}, "sites": [["Pd", "4a", 0, 0, 0], ["Pd", "4c", 0.25, 0.25, 0.25], ["Ag", "4d", 0.25, 0.25, 0.75], ["Au", "4b", 0, 0, 0.5]], "relaxed_in": "r²SCAN", "starting_structure": "a guess, made by putting other elements into another crystal's structure, and relaxing or resizing it with learned potentials"}, "values": {"sites": {"Au": {"isomer_shift_mm_per_s": null, "quadrupole_splitting_mm_per_s": 0.63, "Vzz_1e21_V_per_m2": 5.93, "asymmetry": 0.23, "Vzz_axis": "at 90° to its shortest bond (to Pd)"}}}, "ground_state": {"method": "r²SCAN", "program": "dft", "energy_above_hull_meV_per_atom": 0, "magnetic_order": "none"}, "notes_on_the_results": {"notes": ["The parameters are for atoms at rest. Velocities are for the γ ray of 77.3 keV. The splitting has the sign of eQVzz, for the ground level's tabulated quadrupole moment Q of +547 mb (Stone, IAEA, INDC(NDS)-0833, 2021).", "At Au the isomer shift comes out as +1.04 mm/s.", "By Löwdin's projections in the DFT code, Au's d orbitals hold 9.75 electrons, and dxy + dx²−y² − (dxz + dyz)/2 − dz² is −0.02, with z along the axis of Vzz. These counts move charge from anions to cations, so they compare only between sites with like neighbours, and to about 0.03 electron. A positive imbalance makes Vzz more positive, but uneven p orbitals, which aren't counted, often outweigh it.", "The isomer shift is against a source in Pt, from the density at the nucleus by a straight line that is fitted to the measured shifts of 12 sites. It misses those by nearly a fifth of their range, so the shift isn't given as a value.", "The remaining notes are on the crystal's structure and ground state.", "Learned potentials relaxed some other structures of this formula and put them higher, and DFT didn't calculate them, so one may still be lower."]}, "run_times": {"this_property": ["r²SCAN single point with electric field gradients (8 atoms, 15×15×15 k-mesh): 84 s on 4 vCPUs (Intel Xeon).", "r²SCAN single point with electric field gradients on a coarser k-mesh as a check (8 atoms, 11×11×11 k-mesh): 26 s on 4 vCPUs (Intel Xeon).", "r²SCAN single point (8 atoms, 9×9×9 k-mesh): 35 s on 4 vCPUs (AMD EPYC).", "Together these used 9.7 vCPU-minutes."]}}